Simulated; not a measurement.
{"formula": "Ba6Zn2In", "space_group": "Immm", "property": "orbital make-up of the electronic states", "method": {"name": "r²SCAN, with Löwdin's projections of the states", "program": "our DFT code", "known_error": "In our tests on 61 crystals, our DFT code and VASP agreed within 0.05 eV on a centre and 1 point on a share nine times in ten, but another choice of orbitals often changes a share by 10 to 60% of itself, and typically moves a centre by 0.1 eV, or by 0.3 for an early metal's d and 0.7 for a metal's p."}, "notes": ["Our DFT code projects the states on free atoms' orbitals, made orthogonal by Löwdin's method, and our own script averages over energy, so counts and shares are approximate.", "A shell's centre is the mean energy of the middle 80% of its filled states, over all its element's atoms, and its marks are the means around their 10% and 90% points. Its count includes its share of the bonds, so a formally empty shell has one too.", "In our tests against measurement (in arXiv:1505.05245 and arXiv:2007.11150), r²SCAN put the d states of Zn and Cd 1.6 to 3.2 eV too high.", "Energies are from the Fermi level, and states are counted down to −17 eV. A shell may have gaps between its marks, so its centre is a mean and needn't be a level. Weight in a distant band can pull a mark far out, and the centre too.", "Densities of states are of both spins, and are converged to about 5%, except beside narrow peaks and in dips. Those at the Fermi level are averaged over about 0.1 eV, so beside a steep edge they take in its tail.", "The rest of the states lies in shells that aren't named, such as most elements' outer s, or in no orbital, as between the atoms. Most metals' empty p shells aren't projected on, so their neighbours' counts and shares take in part of that weight.", "The empty d shell of Ba is projected on for the shares, and not for the counts.", "The d shell of Ba is wide enough to take in part of the neighbours' states, so its weight at the Fermi level can be too high.", "These states are calculated without spin–orbit coupling, which would split Ba 5p and In 5p.", "The remaining notes are on the crystal's structure and ground state.", "r²SCAN can give a metal moments that are too large, or that the real one lacks, and can choose the wrong order."], "caution": "The crystal's structure or ground state is in some doubt; see the notes after the results.", "structure": {"cell": {"a": 11.247, "b": 11.9, "c": 12.038}, "sites": [["Ba", "8l", 0, 0.3187, 0.2486], ["Ba", "8m", 0.1878, 0, 0.165], ["Ba", "8n", 0.2718, 0.3264, 0], ["Zn", "4g", 0, 0.1694, 0], ["Zn", "4i", 0, 0, 0.3958], ["In", "2b", 0, 0.5, 0.5], ["In", "2d", 0.5, 0, 0.5]], "relaxed_in": "r²SCAN", "starting_structure": "a calculated one from the Alexandria database"}, "values": {"filled_shells": {"Ba 5p": {"electrons_per_atom": 6.0, "centre_eV": -14.49, "lower_mark_eV": -14.7, "upper_mark_eV": -14.3}, "Zn 3d": {"electrons_per_atom": 10.0, "centre_eV": -7.25, "lower_mark_eV": -7.5, "upper_mark_eV": -7.1}, "In 5s": {"electrons_per_atom": 1.7, "centre_eV": -4.82, "lower_mark_eV": -5.2, "upper_mark_eV": -3.4}, "In 5p": {"electrons_per_atom": 3.5, "centre_eV": -0.75, "lower_mark_eV": -2.5, "upper_mark_eV": -0.2}}, "states_at_the_fermi_level_per_eV_per_atom": 0.67, "mean_states_per_eV_per_atom_in_ranges_from_the_fermi_level": {"−1.5 to 0 eV": 0.85, "−0.3 to 0 eV": 0.85, "0 to 0.3 eV": 0.8, "0 to 1.5 eV": 1.2}, "shares_at_the_fermi_level_percent": {"Ba 5d": 62, "In 5p": 15, "the rest": 23}, "states_at_the_fermi_level_per_eV_per_atom_of_its_element": {"Ba 5d": 0.63, "Zn 3d": 0.004, "In 5s": 0.028, "In 5p": 0.88}}, "ground_state": {"method": "r²SCAN", "program": "our DFT code", "energy_above_hull_meV_per_atom": 33, "magnetic_order": "ferromagnetic"}, "notes_on_the_results": {"notes": ["Within 1.5 eV of the Fermi level the density of states, per eV and atom and averaged over about 0.1 eV, is highest (1.66) at the upper end of that range. Within 1.5 eV of the Fermi level it is lowest (0.59) at −1.25 eV.", "The remaining notes are on the crystal's structure and ground state.", "A distortion to a lower symmetry shifts atoms by up to 0.03 Å, which is averaged out in the structure that is given."]}, "run_times": {"this_property": ["Our DFT code, r²SCAN single point with density of states, with its SCF unconverged, 2 runs (36 atoms, 48 k-points, 196-point k-mesh for the density of states, spin-polarised): 33 to 34 min each on 16 vCPUs (Intel Xeon).", "Our DFT code, r²SCAN single point with density of states, 2 runs (36 atoms, 48 k-points, 196-point k-mesh for the density of states, spin-polarised): 30 to 35 min each on 32 vCPUs (Intel Xeon).", "Together these used 53 vCPU-hours.", "Of these, the runs added for the analysis of the shells (methods run: r²SCAN) used 27 vCPU-hours.", "Of these, the runs added for the analysis of the Fermi level (methods run: r²SCAN) used 25 vCPU-hours.", "A calculation may also rest on runs that weren't added for it."]}}